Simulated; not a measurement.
{"material": "amorphous Ge₅₀Sb₁₀Sn₅Te₃₅", "nominal_atomic_percent": {"Ge": 50.0, "Sb": 10.0, "Sn": 5.0, "Te": 35.0}, "how_its_cells_were_made": "A learned potential (a NEP) cooled 6 melts of about 100 atoms (starting temperature 1200 K) at 0.7 K/ps, under 0.3 GPa, and another, PET-MAD, annealed them. VASP, in r²SCAN+rVV10 without spin, then relaxed each glass's atoms and volume at 0 K. The melts were cooled under a load, which was chosen to bring six trial glasses near their measured densities. So fast a quench leaves more disorder than a real glass has, and the composition may really crystallise or unmix.", "cells": 6, "density": {"method": "The volume that VASP's r²SCAN+rVV10 gave after the learned potential's quench.", "known_error": "It was about 4% under the measured density in 32 chalcogenide glasses and films.", "g_per_cm3": 5.63}, "thermal_conductivity": {"method": "Calculated by the harmonic theory of Allen and Feldman, in r²SCAN+rVV10 without spin, by our plane-wave PAW DFT code. That relaxed each cell's atoms again at its volume, to 0.003 eV/Å, and found its force constants by perturbation theory, at 300 eV and Γ. They were interpolated to 4×4×4 wavevectors. The long-ranged forces of the Born charges are left out in every cell, where the filled and empty levels at that k-point, which may be a defect's, lie within 0.5 eV, and the levels there are smeared by 0.05 eV. A mode's diffusivity sums its couplings to the others by the heat flux, and we gave that sum's delta function a Gaussian's standard deviation of 0.35 to 0.36 meV, which is four spacings of the lower half of the modes. The modes have Bose–Einstein statistics, and the structure is frozen at every temperature. Anharmonicity, the long free paths of sound waves, any electrons' heat and a film's interfaces are left out.", "known_error": "It usually reads low, and it failed its check on changes. For about 35 chalcogenide glasses and films at room temperature, it gave a median of about 0.75 of the measured value, and 0.6 to 1.15 for eight in ten. Most bulk selenides read about 0.7, as did Ge₂Sb₂Te₅, the best-measured film, while one laboratory's films and two Te-rich glasses mostly read high. It followed the changes among bulk Ge–Ga–Se glasses, but among like tellurides it did worse than assuming none. Other temperatures are unchecked, and many such glasses soften or crystallise below 600 K.", "numerical_tests": "In tests on about ten chalcogenide cells, another k-point moved the value at 300 K by up to 4%, and the recommended 500 eV by about 1% at most. Leaving out the Born charges' forces lowered it by 2 to 6%. VASP's force constants, with our own sum, gave 7% more in one cell. Twice the atoms moved GeSe₂'s by −1 ± 3%.", "at_300_k_w_per_m_k": 0.177, "its_standard_error_over_the_cells": 0.004, "by_cell_at_300_k_w_per_m_k": {"1": 0.173, "2": 0.186, "3": 0.187, "4": 0.168, "5": 0.184, "6": 0.165}, "thermal_diffusivity_at_300_k_mm2_per_s": 0.13, "by_temperature_w_per_m_k": {"100 K": 0.162, "150 K": 0.171, "200 K": 0.174, "250 K": 0.176, "300 K": 0.177, "400 K": 0.178, "500 K": 0.178, "600 K": 0.179}}, "minimum_thermal_conductivity": {"method": "Cahill and Pohl's formula, for comparison, with the speeds of sound from Voigt's averages of VASP's r²SCAN+rVV10 elastic constants. For those a learned potential proposed how the ions follow a strain.", "known_error": "It reads high. For about 35 chalcogenides, the value at 300 K was a median 1.3 times the measured one, and 1.1 to 2.1 for eight in ten. Such cells' Young's moduli average about 14% under the measured ones, so the speeds are probably a little low.", "longitudinal_and_transverse_speeds_km_per_s": [2.92, 1.63], "at_300_k_w_per_m_k": 0.35, "at_high_temperature_w_per_m_k": 0.36}, "thermodynamics": {"method": "Our harmonic sums over the same r²SCAN+rVV10 modes of our DFT code, at constant volume.", "known_error": "They weren't checked against measurements. They leave out anharmonicity, expansion, the glass transition and the configurational entropy.", "heat_capacity_j_per_g_k": {"100 K": 0.189, "150 K": 0.218, "200 K": 0.231, "250 K": 0.238, "300 K": 0.242, "400 K": 0.246, "500 K": 0.248, "600 K": 0.249}, "vibrational_entropy_at_300_k_j_per_k_and_mole_of_atoms": 43.4, "zero_point_energy_mev_per_atom": 23.1}, "vibrations": {"method": "Our sums over the same harmonic r²SCAN+rVV10 modes and Allen–Feldman diffusivities of our DFT code, with the cells pooled. A participation ratio is 1 where all atoms share a mode's energy equally.", "known_error": "They weren't checked against measurements. In four cells of various glasses, VASP's wavenumbers agreed within about 5 cm⁻¹ (root mean square). So small a cell describes the lowest band poorly, and overstates a localised mode's participation ratio.", "columns": ["per cent of the modes", "their mean diffusivity in mm²/s", "per cent of the conductivity at 300 K", "their mean participation ratio at Γ"], "by_wavenumber_per_cm": {"0 to 20": [1.5, 0.651, 7.8, 0.23], "20 to 40": [8.1, 0.318, 20.6, 0.39], "40 to 60": [13.5, 0.238, 25.6, 0.45], "60 to 80": [14.6, 0.183, 21.2, 0.49], "80 to 100": [10.0, 0.119, 9.4, 0.41], "100 to 120": [6.0, 0.079, 3.7, 0.25], "120 to 140": [6.8, 0.067, 3.5, 0.24], "140 to 160": [6.7, 0.051, 2.6, 0.22], "160 to 180": [7.1, 0.037, 2.0, 0.2], "180 to 200": [6.4, 0.024, 1.2, 0.15], "200 to 220": [5.8, 0.022, 0.9, 0.12], "220 to 240": [5.0, 0.019, 0.7, 0.11], "240 to 260": [4.4, 0.014, 0.4, 0.1], "260 to 280": [3.1, 0.01, 0.2, 0.07], "280 to 300": [0.9, 0.003, 0.0, 0.05], "300 to 320": [0.1, 0.0, 0.0, 0.03]}}, "run_times": ["r²SCAN+rVV10 relaxation, perturbation theory and Allen–Feldman sums in our DFT code, 6 runs (100 atoms): 907 to 1,038 s each on 16 vCPUs (AMD EPYC)."]}